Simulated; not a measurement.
{"formula": "Nd(SO4)(OH)", "space_group": "P2_1/c", "property": "point defect", "of": {"defect": "O vacancy", "site": ["O", "4e", 0.3014, 0.6654, 0.4386]}, "method": {"name": "HSE06 supercell at one k-point, with the atoms held where r²SCAN left them after a search in PBEsol, and corrected for its size", "program": "VASP 6.6.1, with our DFT code for the band gap and the permittivities, and pydefect 0.10.1 for the correction", "known_error": "Seven anion vacancies' levels were 0.5 eV from measured ones on average."}, "notes": ["Only the nearest neighbours are listed, so longer bonds may be left out.", "The remaining notes are on the crystal's structure and ground state.", "Nd is calculated as trivalent, with its 4f electrons held in the core, so their moment and levels are left out. Its PAW file is pslibrary's, regenerated with an added f projector that was set by agreement with VASP.", "The gap in r²SCAN is usually too narrow, but the 4f levels that are left out, above all Pr's and Tb's, can really lie inside a wide gap, and make the real one narrower still."], "caution": "Some of these results are doubtful; see the notes after them.", "structure": {"cell": {"a": 4.491, "b": 12.491, "c": 7.043, "beta": 111.34}, "sites": [["Nd", "4e", 0.1642, 0.0644, 0.3019], ["H", "4e", 0.2101, 0.6543, 0.9742], ["S", "4e", 0.4052, 0.1455, 0.8869], ["O", "4e", 0.198, 0.0687, 0.9488], ["O", "4e", 0.2278, 0.2455, 0.8185], ["O", "4e", 0.2363, 0.5852, 0.0413], ["O", "4e", 0.3014, 0.6654, 0.4386], ["O", "4e", 0.4717, 0.0963, 0.7157]], "relaxed_in": "r²SCAN", "starting_structure": "a measured one from the Crystallography Open Database"}, "values": {"host_band_gap_eV": 7.38, "stable_charges": [2, 0, -1], "transition_levels": [{"charges": "+2/0", "above_valence_band_eV": 2.78, "below_conduction_band_eV": 4.6}, {"charges": "0/-1", "above_valence_band_eV": 6.63, "below_conduction_band_eV": 0.76}]}, "ground_state": {"method": "r²SCAN", "program": "our DFT code", "energy_above_hull_meV_per_atom": 0, "magnetic_order_without_4f_moments": "none"}, "notes_on_the_results": {"notes": ["Charges from +2 to −2 were calculated, in a supercell of 128 atoms whose images lie 9.6 Å apart. There, at one mean-value k-point, away from Γ, VASP relaxed twelve defect structures with PBEsol, and then, with r²SCAN, the best at each charge that the defect held. A relaxation stops, often at its first step in the second functional, once it is predicted to gain under 4 meV more in the first or 8 meV in the second, and that gain is counted. One that runs out of steps may have up to 50 meV left. The size correction (after Kumagai and Oba) uses a static permittivity of 7.7 to 10.5 by axis. Of three sites it is on the one that is lowest at a charge of +2, by 0.42 and 1.89 eV in PBEsol. Its other charges were started only there, and on another site its levels may differ. Of the five sites that O has, only three were calculated.", "VASP then ran HSE06 on four of the defect's structures and on the perfect cell, with the atoms held. Those are the states that were stable in r²SCAN or might become so, and the hybrid hasn't tested any other charge. The valence-band top is the perfect cell's highest level, moved by r²SCAN's step from its k-point to the true top, and the gap of 7.4 eV is HSE06's by our DFT code. The 4f electrons of Nd are held in the core, so any band edge, level or trapping that they would bring is left out.", "As the Fermi level rises through the gap, the defect's charge goes from +2 to 0, then −1. (+2/0) lies 2.78 eV above the valence-band top and 4.60 eV below the conduction-band bottom. It takes more than one electron at once (negative U), and there the charge +1 lies 0.98 eV higher. (0/−1) lies 6.63 eV above the valence-band top and 0.76 eV below the conduction-band bottom.", "Counting from the valence-band top, the study from r²SCAN's energies, in the same gap, has (+2/0) at 2.63 eV; (0/−1) at 6.66 eV.", "At a charge of +2, one O atom nearby moves 1.3 Å towards the site, and then has 1 H at 1.11 Å and 1 S at 1.58 Å. At a charge of 0, its nearest S (at first 1.46 Å away) moves about 0.15 Å inwards. At a charge of −1, with one unpaired electron and 91% of the atoms' spin on two Nd, its nearest S (at first 1.46 Å away) moves about 0.15 Å inwards.", "At a charge of 0, HSE06 leaves a force of 0.7 eV/Å, net of any in the perfect cell, on an atom, so that state might gain up to some tenths of an eV by relaxing.", "In the study in r²SCAN, the last electron at a charge of −1 is bound hardly more deeply, if at all, than one that traps itself in the perfect crystal, which gains 0.84 eV with its self-interaction avoided. So it may belong or pass to the host, and that charge may not be stable. HSE06 often makes so wide a gap too narrow, by a few tenths of an eV or, in the widest, by over 2 eV, so levels may lie further from one edge or both than is given, and one just inside the true gap may be missed."]}, "run_times": {"this_property": ["Our DFT code, r²SCAN single point (32 atoms, 24 k-points): 28 s on 4 vCPUs (Intel Xeon).", "Our DFT code, HSE06 single point with band energies (32 atoms, 12 k-points, bands at 4 k-points): 2.2 min on 16 vCPUs (Intel Xeon).", "Our DFT code, r²SCAN single point with band energies (32 atoms, 56 k-points, bands at 4 k-points): 10 s on 16 vCPUs (Intel Xeon).", "Our DFT code, r²SCAN DFPT Γ-point phonons, permittivity and Born charges with their ground state (32 atoms, 24 k-points): 18 min on 16 vCPUs (Intel Xeon).", "pydefect, finite-size charge corrections, 17 runs: 2 to 6 s each on 4 vCPUs, summing to 56 s.", "Its runs, timed or not, include those on the perfect crystal, and the semilocal search for the defect's structures."]}}